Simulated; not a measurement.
{"formula": "LaRhO3", "space_group": "Pnma", "property": "the band gap in LAK, TASK, mTASK or HLE17, semilocal stand-ins for a hybrid", "method": {"name": "a meta-GGA made for gaps, starting from the crystal as relaxed in r²SCAN", "program": "VASP 6.6.1", "settings": {"functional": "LAK"}, "run_in": "LAK", "in_general": "Each meta-GGA is self-consistent on the ground state's structure and magnetic order, without spin–orbit coupling. Against measured gaps, our mean signed errors for s–p semiconductors and for insulators over 4.5 eV were: TASK +0.1 and −0.5 eV, mTASK +0.4 and +0.5, LAK −0.2 and −2.4, HLE17 −0.3 and −1.7, and r²SCAN −0.6 and −2.5. All were low for oxides with empty d shells, and TASK averaged −0.7 in oxides and fluorides. VASP gives the levels, and our own scripts find the band edges. Any check in GPAW calls Libxc through a wrapper of our own for LAK and HLE17, and makes some of its PAW files afresh."}, "structure": {"cell": {"a": 5.751, "b": 7.904, "c": 5.516}, "sites": [["La", "4c", 0.0616, 0.25, 0.4843], ["Rh", "4a", 0, 0, 0], ["O", "4c", 0.4759, 0.25, 0.5966], ["O", "8d", 0.2004, 0.5493, 0.6951]], "relaxed_in": "r²SCAN", "starting_structure": "a measured one from the Crystallography Open Database"}, "values": {"band_gap_in_LAK_in_eV": 1.05, "excess_of_the_least_direct_gap_over_the_band_gap_in_LAK_in_eV": 0}, "notes_on_the_results": {"notes": ["Band gap in LAK, by VASP, on the structure that r²SCAN gave: 1.05 eV, direct, at Γ.", "Band gap in r²SCAN itself, by our DFT code in the ground state: 0.84 eV, direct, at Γ."]}, "run_times": {"this_calculation": ["VASP, LAK ground state and band-edge search (20 atoms, 72 k-points): 16 min on 16 vCPUs (AMD EPYC)."]}}